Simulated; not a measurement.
{"formula": "CuMo2O7", "space_group": "P2/c", "property": "relaxed structure and formation energy", "method": {"name": "r²SCAN", "program": "dft", "known_error": "On oxides and halides in our tests, it missed measured formation enthalpies by 0.07 eV per atom and volumes by 1% on average. Its competing phases and elements may have used any of our builds. Put on one zero, their energies agreed within 0.13 meV per atom in nine of ten, but about one magnetic run in fifty ended in another state."}, "notes": ["A learned potential took the relaxation's first steps, and DFT finished it. No distortion of lower symmetry was looked for, except any that an order of spins or orbitals brings, so the crystal may be unstable against one.", "The hull is built from a list of measured and predicted phases of these elements, in the same method. Most of those were relaxed by a learned potential and then loosely by DFT, which in a few left the potential's cell as it was.", "In our tests the cohesive energies of 22 transition metals missed by 0.4 eV per atom on average, and a compound carries its elements' errors in proportion.", "A label such as Cu1 counts that element's sites, in the structure's order.", "The formation energy is relative to fcc Cu, bcc Mo and O₂ molecules.", "r²SCAN can choose the wrong magnetic order, or give one to a crystal that really has none."], "caution": "Some of these results are doubtful; see the notes after them.", "values": {"formation_energy_eV_per_atom": -1.763, "energy_above_hull_meV_per_atom": 54, "cohesive_energy_eV_per_atom": 5.27, "band_gap_eV": 1.36, "gap_is_direct": true, "least_direct_gap_eV": 1.36, "density_g_per_cm3": 4.01, "volume_Å3_per_atom": 15.21, "magnetic_order": "antiferromagnetic", "kind_of_order_is_decided_in_this_method": true, "net_moment_μB_per_formula_unit": 0.0, "dimensions_of_bonding": 3, "is_polar": false, "nearest_neighbours_Å": {"Mo–O": 1.72, "Cu–O": 1.89}, "neighbours": {"Cu1": "6 O (4 at 1.93 and 2 at 2.44 Å) [CuO₆ octahedron, uneven bonds, angles 84 to 107°]", "Cu2": "5 O (4 at 1.89 to 1.94 and 1 at 2.41 Å)", "Mo1 and Mo3": "5 O (4 at 1.72 to 1.92 and 1 at 2.33 to 2.40 Å) [distorted MoO₅ trigonal bipyramid]", "Mo2": "4 O at 1.72 to 1.84 Å [MoO₄ tetrahedron, angles 106 to 112°]", "O1 and O5": "2 Mo at 1.84 to 1.92 Å (139 to 159° apart)", "O2, O3, O7, O8 and O9": "1 Mo at 1.74 to 1.77 Å and 1 Cu at 1.89 to 1.93 Å (Mo–O–Cu 135 to 170°)", "O4 and O10": "2 Mo (1 at 1.72 to 1.76 and 1 at 2.33 to 2.40 Å) (105 to 123° apart)", "O6": "1 Mo at 1.72 Å and 1 Cu at 2.44 Å (Mo–O–Cu 147°)", "O11": "1 Mo at 1.77 Å and 2 Cu at 1.94 and 2.41 Å"}, "shortest_distances_of_other_pairs_Å": {"Mo–Mo": 3.25, "Cu–Mo": 3.34, "Cu–Cu": 3.45}, "lowest_mixture_of_other_formulas": [{"formula": "CuMoO4", "space_group": "P-1", "share_of_atoms": 0.6, "formation_energy_eV_per_atom": -1.65, "structure_is_from": "the Materials Project"}, {"formula": "MoO3", "space_group": "P2_1/c", "share_of_atoms": 0.4, "formation_energy_eV_per_atom": -2.069, "structure_is_from": "the Materials Project"}], "energy_above_that_mixture_meV_per_atom": 54}, "structure": {"cell": {"a": 10.987, "b": 7.843, "c": 10.592, "beta": 91.21}, "sites": [["Cu", "2e", 0, 0.0476, 0.25], ["Cu", "4g", 0.3641, 0.4389, 0.9291], ["Mo", "4g", 0.0103, 0.2978, 0.5315], ["Mo", "4g", 0.3299, 0.2509, 0.6411], ["Mo", "4g", 0.3431, 0.2042, 0.2082], ["O", "2f", 0.5, 0.1189, 0.25], ["O", "4g", 0.0041, 0.2226, 0.1224], ["O", "4g", 0.0335, 0.1269, 0.874], ["O", "4g", 0.0944, 0.4615, 0.9389], ["O", "4g", 0.1707, 0.308, 0.6065], ["O", "4g", 0.2204, 0.089, 0.2591], ["O", "4g", 0.3154, 0.284, 0.0551], ["O", "4g", 0.3475, 0.3885, 0.3041], ["O", "4g", 0.3633, 0.2616, 0.8034], ["O", "4g", 0.3644, 0.051, 0.5857], ["O", "4g", 0.4185, 0.3999, 0.5574]], "relaxed_in": "r²SCAN", "before_relaxation": {"source": "a calculated one from the Alexandria database", "space_group": "P2/c", "cell": {"a": 11.51, "b": 7.94, "c": 10.717, "beta": 91.84}, "sites": [["Cu", "2e", 0, 0.0408, 0.25], ["Cu", "4g", 0.3645, 0.439, 0.9267], ["Mo", "4g", 0.0149, 0.3006, 0.5277], ["Mo", "4g", 0.3284, 0.2502, 0.6375], ["Mo", "4g", 0.3473, 0.205, 0.2054], ["O", "2f", 0.5, 0.1207, 0.25], ["O", "4g", 0.0029, 0.2182, 0.1249], ["O", "4g", 0.0288, 0.133, 0.8735], ["O", "4g", 0.0908, 0.463, 0.9433], ["O", "4g", 0.173, 0.3008, 0.5995], ["O", "4g", 0.2278, 0.0941, 0.2592], ["O", "4g", 0.3168, 0.2839, 0.0504], ["O", "4g", 0.3526, 0.3918, 0.3002], ["O", "4g", 0.3608, 0.2631, 0.801], ["O", "4g", 0.366, 0.0488, 0.5857], ["O", "4g", 0.415, 0.3987, 0.5537]]}}, "notes_on_the_results": {"notes": ["Through its 6 O, Cu1 shares corners with 6 Mo. Through its 5 O, Cu2 shares an edge with 1 Cu, and corners with 5 Mo. Through its 5 O, Mo1 shares an edge with 1 Mo, and corners with 2 Cu and 1 Mo (Mo–O–Mo 159°). Through its 4 O, Mo2 shares corners with 3 Cu and 2 Mo (Mo–O–Mo 123 to 159°). Through its 5 O, Mo3 shares corners with 3 Cu and 2 Mo (Mo–O–Mo 123 to 139°).", "The MoO₃ in the mixture lies 28 meV per atom below a measured form, which is in space group Pnma (COD 9014987).", "The band gap is direct, at the zone-boundary point k = (0.5, 0, −0.5). The valence bands are as high at the zone-boundary point k = (0.5, 0.5, −0.5), to within 0.01 eV. The conduction bands are as low at the zone-boundary point k = (0, 0, 0.5), to within 0.01 eV. Here k is in the reciprocal axes of the conventional cell.", "Without a U, the gap in r²SCAN of a compound with moments on an open d shell can be several times too narrow."]}, "run_times": {"relaxation_and_ground_state": ["The learned potential PET-MAD, first guess at the structure, which DFT may not use (60 atoms): 16 s on 4 vCPUs (Intel Xeon).", "r²SCAN single point (60 atoms, 12 k-points, spin-polarised): 43 s on 4 vCPUs (Intel Xeon 6975P-C).", "r²SCAN single point (60 atoms, 48 k-points, spin-polarised): 52 s on 16 vCPUs (AMD EPYC).", "r²SCAN relaxation (60 atoms, 24 k-points, spin-polarised, 7 steps): 68 s on 16 vCPUs (AMD EPYC).", "r²SCAN single point, 30 runs: from 13 s (60 atoms, 18 k-points, light settings) to 81 s (60 atoms, 48 k-points, spin-polarised) on 16 vCPUs (AMD EPYC), summing to 19 min.", "r²SCAN relaxation (60 atoms, 18 k-points, spin-polarised, 5 steps): 72 s on 16 vCPUs (AMD EPYC).", "r²SCAN single point with band energies, 2 runs (60 atoms, 48 k-points, spin-polarised): 2.7 min (bands at 47 k-points) and 3.9 min (bands at 59 k-points) on 16 vCPUs (AMD EPYC).", "Together these used 7.8 vCPU-hours."]}}